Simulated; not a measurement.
{"formula": "Ba2Pd5Sb4", "space_group": "Fmmm", "property": "electric field gradients and quadrupole couplings", "method": {"name": "r²SCAN+rVV10", "program": "our DFT code", "known_error": "In our tests on 74 crystals, 83 quadrupole couplings of various elements lay typically 10% from the measured ones, and within 25% four times in five, though small ones can be far off."}, "notes": ["The gradients are for atoms at rest. Vzz is the tensor's principal value of largest size. A coupling is the size of eQVzz/h, for the isotope's tabulated quadrupole moment Q (Stone, IAEA, INDC(NDS)-0833, 2021). A site's number counts its element's sites in the structure's order.", "Spin–orbit coupling is left out, which can move the gradients at and beside Sb. In our tests it moved some heavy elements' by next to nothing, and Bi's in Bi₂Se₃ by over half."], "caution": "Some of these results are doubtful; see the notes after them.", "structure": {"cell": {"a": 6.226, "b": 11.186, "c": 15.428}, "sites": [["Ba", "8i", 0, 0, 0.3581], ["Pd", "4a", 0, 0, 0], ["Pd", "8e", 0.25, 0.25, 0], ["Pd", "8f", 0.25, 0.25, 0.25], ["Sb", "16m", 0, 0.1597, 0.1254]], "relaxed_in": "r²SCAN+rVV10", "starting_structure": "a calculated one from the Alexandria database"}, "values": {"sites": {"Ba": {"Vzz_1e21_V_per_m2": 8.18, "asymmetry": 0.29, "isotope": "137Ba", "quadrupole_coupling_size_MHz": 46.7, "highest_NQR_line_MHz": 23.7}, "Pd1": {"Vzz_1e21_V_per_m2": -2.59, "asymmetry": 0.55, "isotope": "105Pd", "quadrupole_coupling_size_MHz": 41.3, "highest_NQR_line_MHz": 11.8}, "Pd2": {"Vzz_1e21_V_per_m2": -3.41, "asymmetry": 0.68, "isotope": "105Pd", "quadrupole_coupling_size_MHz": 54.4, "highest_NQR_line_MHz": 15.2}, "Pd3": {"Vzz_1e21_V_per_m2": 3.32, "asymmetry": 0.3, "isotope": "105Pd", "quadrupole_coupling_size_MHz": 52.9, "highest_NQR_line_MHz": 15.6}, "Sb": {"Vzz_1e21_V_per_m2": 10.0, "asymmetry": 0.9, "Vzz_axis": "along b", "isotope": "121Sb", "quadrupole_coupling_size_MHz": 131, "highest_NQR_line_MHz": 35.3}}}, "ground_state": {"method": "r²SCAN+rVV10", "program": "our DFT code", "energy_above_hull_meV_per_atom": 96, "magnetic_order": "none"}, "notes_on_the_results": {"notes": ["By Löwdin's projections, Sb's p orbital along the axis of Vzz holds 1.11 electrons, and the two across it 1.20 each on average. These counts move charge from anions to cations, so they compare only between sites with like neighbours, and to about 0.03 electron. In our tests an imbalance of under 0.2 electron followed the gradient poorly.", "The gradient at Pd1, Pd2 and Pd3 is what is left of large parts that cancel. In our repeats of gradients over 0.3 × 10²¹ V/m² that passed our other checks, our DFT code's and VASP's sizes differed by over a quarter at 3 of 36 sites of Pd and 12 of 55 of Pt.", "At Ba, Pd1, Pd2 and Pd3, a coarser mesh of k-points may change the gradient by up to a quarter, or by 0.04 × 10²¹ V/m² where it is small.", "Where the asymmetry is near 1, Vzz's sign and axis say little."]}, "run_times": {"this_property": ["Our DFT code, r²SCAN+rVV10 single point with electric field gradients, 2 runs (11 atoms): 12 s (384 k-points) and 19 s (720 k-points) on 16 vCPUs (AMD EPYC).", "Our DFT code, r²SCAN+rVV10 single point (11 atoms, 384 k-points): 19 s on 16 vCPUs (AMD EPYC).", "Together these used 13 vCPU-minutes."]}}